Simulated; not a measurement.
{"formula": "SrAg2P4O12", "space_group": "P4/nbm", "property": "large polarons", "method": {"name": "r²SCAN, by Fröhlich's model and Feynman's solution of it, from the band masses, the Born charges and the vibrations at Γ", "program": "dft", "known_error": "In our tests on six simple semiconductors and halides, the electrons' coupling lay within 20% of the value that follows from measurements in five (listed by Devreese, arXiv:cond-mat/0004497) and was half of it in CuCl (whose measured phonon we took from memory), and holes, edges of d or f bands and compounds of Pb, Bi or Po weren't tested."}, "notes": ["Masses are in electron masses, at the polar phonons' energy from each band edge, and α is the Fröhlich coupling. The model leaves out short-range forces, which can trap a carrier whatever its α.", "Here k is in the reciprocal vectors of the cell that is given.", "The remaining notes are on the crystal's structure and ground state.", "r²SCAN puts Cu's and Ag's filled d levels too high, so such a compound's gap is typically 0.8 to 1.5 eV too narrow, and can close."], "caution": "Some of these results are doubtful; see the notes after them.", "structure": {"origin_choice": 2, "cell": {"a": 9.918, "c": 5.122}, "sites": [["Ag", "4e", 0, 0, 0], ["Sr", "2a", 0.25, 0.25, 0], ["P", "8l", 0.5374, 0.25, 0.5], ["O", "8m", 0.1397, 0.8603, 0.3799], ["O", "16n", 0.0378, 0.1929, 0.2744]], "relaxed_in": "r²SCAN", "starting_structure": "a guess, made by putting other elements into another crystal's structure, and relaxing or resizing it with learned potentials"}, "values": {"electron_frohlich_coupling": 2.89, "electron_polaron_binding_meV": 139, "electron_polaron_mass_m_e": 0.9, "hole_frohlich_coupling": null, "hole_polaron_binding_meV": null, "hole_polaron_mass_m_e": null, "mean_longitudinal_polar_phonon_meV": 46}, "ground_state": {"method": "r²SCAN", "program": "dft", "energy_above_hull_meV_per_atom": 0, "magnetic_order": "none"}, "notes_on_the_results": {"notes": ["ε∞ is 2.83 and ε₀ is 7.24, and 1/ε∞ − 1/ε₀, as a mean over directions, is 0.215. The longitudinal polar modes that screen most lie between 11 and 158 meV. One mean stands for them only roughly.", "Electrons, at Γ: the conductivity mass is 0.50, and α uses ⟨√m⟩² = 0.50. Summed over the polar modes, α is 2.89, and with a mean phonon of 46 meV the length √(ħ/2mω) is 12.9 Å. The polaron is bound by 139 meV, and its mass is 0.90.", "Holes, at Z: the conductivity mass is 2.3, and α uses ⟨√m⟩² = 2.3. Summed over the polar modes, α is 6.26, and with a mean phonon of 47 meV the length √(ħ/2mω) is 5.9 Å. The polaron is bound by 329 meV, and its mass is 22. The polaron's binding and mass are unsure, since so strongly coupled a carrier may well trap itself and hop, which a large polaron's model doesn't describe. None of these numbers for the holes counts as a value, since in r²SCAN another valley at a point near k = (0.5, 0.5, 0.23), or a flat stretch of the band, lies within 0.05 eV of their edge, and the model leaves that out.", "The lowest vibration at Γ, at 7 cm⁻¹, is too near zero to tell whether the crystal would distort."]}, "run_times": {"this_property": ["r²SCAN DFPT Γ-point phonons, permittivity and Born charges with their ground state (38 atoms, 24 k-points, further k-points of its own for the field's response): 2.7 min on 16 vCPUs (Intel Xeon).", "r²SCAN single point with band energies, 4 runs (38 atoms, 24 k-points): from 14 s (bands at 9 k-points) to 27 s (bands at 49 k-points) on 16 vCPUs, summing to 83 s.", "Together these used 66 vCPU-minutes."]}}